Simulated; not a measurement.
{"formula": "Cs2Co(SO4)2·6H2O", "space_group": "P2_1/c", "property": "effective masses", "method": {"name": "r²SCAN+U without spin–orbit coupling or phonons, as the bare bands' conductivity masses, averaged over each edge's carriers at 300 K", "program": "The DFT code and BoltzTraP2 26.3.1"}, "notes": ["A carrier's mass is the harmonic mean over directions.", "The distance to the next band is the least at one k-point, among the states within 0.1 eV of the edge.", "A density-of-states mass is that of one band with both spins which would hold as many carriers.", "The moments are held in their order, which a real crystal may have lost at 300 K. Another order, even of nearly the same energy, can halve or double a heavy mass.", "Values are capped at 50 mₑ. A heavier mass is only rough, and the interpolation's noise can make it far too light.", "These masses can depend strongly on the U, and with the same U two codes differed by a quarter in one of our tests. Real carriers in such a crystal may hop as small polarons, which are left out.", "Coordinates of k are in the reciprocal axes of the conventional cell.", "The remaining notes are on the crystal's structure and ground state.", "In our tests on oxides, the gap in r²SCAN with a U missed measured ones by 0.5 eV on average, and was about as often too wide as too narrow.", "r²SCAN+U can choose the wrong magnetic order, or give one to a crystal that really has none."], "caution": "Some of these results are doubtful; see the notes after them.", "values": {"electron_mass_mₑ": "over 50", "electron_masses_by_direction_mₑ": {"at 5° from [10−1]": "over 50", "at 24° from the normal to the bc plane": "over 50", "along b": "over 50"}, "electron_density_of_states_mass_mₑ": 20, "effective_density_of_conduction_states_at_300_K_per_cm3": 2.2e+21, "conduction_bottom_at": "zone-boundary point k = (0.5, 0.5, −0.5)", "distance_to_the_next_conduction_band_of_its_spin_eV": 0.0, "distance_to_the_conduction_bottom_of_the_other_spin_eV": 1.04, "hole_mass_mₑ": "over 50", "hole_masses_by_direction_mₑ": {"along a": 34, "along b": "over 50", "normal to the ab plane": "over 50"}, "hole_density_of_states_mass_mₑ": 14, "effective_density_of_valence_states_at_300_K_per_cm3": 1.3e+21, "valence_top_at": "zone-boundary point k = (0.5, 0, 0)", "distance_to_the_next_valence_band_of_its_spin_eV": 0.0, "distance_to_the_valence_top_of_the_other_spin_eV": 0.35}, "structure": {"cell": {"a": 6.368, "b": 12.837, "c": 9.273, "beta": 107.55}, "sites": [["Cs", "4e", 0.3587, 0.1439, 0.6326], ["Co", "2a", 0, 0, 0], ["H", "4e", 0.0168, 0.6822, 0.6513], ["H", "4e", 0.0705, 0.5961, 0.7769], ["H", "4e", 0.0865, 0.13, 0.2363], ["H", "4e", 0.317, 0.1015, 0.21], ["H", "4e", 0.3079, 0.6411, 0.519], ["H", "4e", 0.3377, 0.5597, 0.4036], ["S", "4e", 0.2577, 0.6451, 0.1027], ["O", "4e", 0.0107, 0.1089, 0.8299], ["O", "4e", 0.0585, 0.6823, 0.1397], ["O", "4e", 0.1592, 0.1138, 0.1599], ["O", "4e", 0.1944, 0.5775, 0.9675], ["O", "4e", 0.2964, 0.566, 0.4968], ["O", "4e", 0.3855, 0.7357, 0.0767], ["O", "4e", 0.3992, 0.584, 0.2325]], "relaxed_in": "r²SCAN+U (U = 2.3 eV on Co)", "starting_structure": "a measured one from the Crystallography Open Database"}, "ground_state": {"method": "r²SCAN+U", "program": "dft", "energy_above_hull_meV_per_atom": 0, "magnetic_order": "ferromagnetic", "kind_of_order_is_decided_in_this_method": false}, "notes_on_the_results": {"notes": ["Electrons, whose edge lies at the zone-boundary point k = (0.5, 0.5, −0.5): 930 mₑ at 5° from [10−1], 1300 at 24° from the normal to the bc plane and 43000 along b, with a harmonic mean of 1600. Their density-of-states mass, that of one band with both spins which would hold as many carriers as all their valleys do, is 19.8 mₑ. Two bands of one spin meet at the edge, to within 5 meV. The other spin's edge lies about 1.04 eV higher.", "The valence band comes within 0.02 eV of its top at the zone-boundary point k = (0.5, 0.5, −0.5) too.", "Holes, whose edge lies at the zone-boundary point k = (0.5, 0, 0): 34.0 mₑ along a, 310 along b and 440 normal to the ab plane, with a harmonic mean of 86. Their band comes within 0.02 eV of that edge at the zone-boundary point k = (0.5, 0.5, −0.5), where the gap counts as direct. Their density-of-states mass, that of one band with both spins which would hold as many carriers as all their valleys do, is 13.8 mₑ. At the edge's own wavevector, the next band of its spin lies 0.02 eV lower. Among the states within 0.1 eV of the edge, that vertical distance falls to zero. The other spin's edge lies about 0.35 eV lower.", "The remaining notes are on the crystal's structure and ground state.", "The magnetic order is undecided, since the lowest states are too close to rank with confidence."], "on_the_method": {"known_error": "We have no test on magnets or on bands as narrow as its electrons' and holes', whose masses depend strongly on the functional and the U, and whose real carriers often hop as small polarons."}}, "run_times": {"this_property": ["r²SCAN+U single point with band energies, 5 runs (62 atoms, 63 k-points, spin-polarised): from 35 s (bands at 1 k-point) to 4.3 min (bands at 320 k-points) on 16 vCPUs (AMD EPYC), summing to 11 min.", "BoltzTraP2, band interpolation and Boltzmann transport (62 atoms, 8 bands, 32 irreducible k-points): 2 s on 4 vCPUs (AMD EPYC).", "Together these used 2.9 vCPU-hours."]}}